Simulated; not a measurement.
{"formula": "Rb2KPuO5", "space_group": "Immm", "property": "Bader charges", "method": {"name": "r²SCAN+U (U = 1 eV on Pu), with Bader's analysis of the density", "program": "our DFT code", "known_error": "In our tests on over 100 crystals, our DFT code's and VASP's mean charges of an element differed by 0.01 e in the median, and by about 0.3 e at most, in perchlorates, where our DFT code's match a calculation with all the electrons."}, "notes": ["Sites are numbered by element in the order of the structure's list, and are given only where an element's atoms differ by 0.05 e or more.", "A Bader charge is not an oxidation state: in a salt it's usually smaller, and in an alloy it also counts how the atoms share the space.", "Our own script averages the atoms' charges, and gives any maximum of the density on a bond between two like atoms of a non-metal or metalloid to those atoms.", "The values leave out spin–orbit coupling.", "The remaining notes are on the crystal's structure and ground state.", "With spin–orbit coupling a gap in r²SCAN+U is usually too narrow, so it needn't be nearer the real one than the gap without.", "r²SCAN+U can choose the wrong magnetic order, or give one to a crystal that really has none."], "caution": "The crystal's structure or ground state is in some doubt; see the notes after the results.", "structure": {"cell": {"a": 4.308, "b": 6.183, "c": 12.96}, "sites": [["Rb", "4i", 0, 0, 0.2767], ["K", "2b", 0, 0.5, 0.5], ["Pu", "2d", 0.5, 0, 0.5], ["O", "2c", 0.5, 0.5, 0], ["O", "8l", 0, 0.2805, 0.1061]], "relaxed_in": "r²SCAN+U (U = 1 eV on Pu)", "starting_structure": "a calculated one from the Alexandria database"}, "values": {"mean_charges_e": {"Rb": 0.85, "K": 0.88, "Pu": 2.72, "O": -1.06}, "charges_of_unlike_sites_e": {"O1": -1.13, "O2": -1.05}, "mean_basin_volumes_Å3": {"Rb": 25.9, "K": 21.4, "Pu": 12.9, "O": 16.6}}, "ground_state": {"method": "r²SCAN+U", "program": "our DFT code", "energy_above_hull_meV_per_atom": 6, "magnetic_order": "antiferromagnetic"}, "notes_on_the_results": {"notes": ["The basins leave out 2% of the cell, where the density is under 0.001 electrons per bohr³.", "The remaining notes are on the crystal's structure and ground state.", "The ground state's moments on plutonium are the spins alone, without the orbital moments that spin–orbit coupling brings. The real moments on plutonium, and their order, may be quite different, or they may vanish."]}, "run_times": {"this_property": ["Our DFT code, r²SCAN+U single point with Bader charges (18 atoms, 144 k-points, spin-polarised): 28 s on 16 vCPUs (AMD EPYC)."]}}